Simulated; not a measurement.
{"formula": "FrCeZnSe3", "space_group": "Cmcm", "property": "electric field gradients and quadrupole couplings", "method": {"name": "r²SCAN+rVV10", "program": "dft", "known_error": "In our tests on 74 crystals, none a known magnet or with a U, 83 quadrupole couplings lay typically 10% from the measured ones, but small ones can be far off, and in four salts with nearly degenerate d orbitals Fe's Mössbauer splittings were mostly 1.6 to 3 times too large."}, "notes": ["The gradients are for atoms at rest. Vzz is the tensor's principal value of largest size. A coupling is the size of eQVzz/h, for the isotope's tabulated quadrupole moment Q (Stone, IAEA, INDC(NDS)-0833, 2021). A site's number counts its element's sites in the structure's order.", "Spin–orbit coupling is left out, which can move the gradients at and beside Ce. In our tests it moved some heavy elements' by next to nothing, and Bi's in Bi₂Se₃ by over half.", "We haven't compared a gradient at Fr with measurement, so the known error doesn't cover it.", "The gradients are those of the magnetic state, whose order, uneven filling of the orbitals or slight distortion can give a site a gradient or an asymmetry that the structure's symmetry forbids. Where it makes a site's atoms differ, the largest is given. An NQR line leaves out the hyperfine field of that order, which would split it.", "The remaining notes are on the crystal's structure and ground state.", "Nearly all the compounds of Fr from which the hull is built are copies of like elements' compounds, so a missing competing phase is likelier than usual.", "r²SCAN leaves the 4f electron of trivalent Ce at the Fermi level, which can make an insulator a metal. A partly filled 4f shell has several states in r²SCAN, and a calculation can end in one that is up to 0.1 eV per atom above the lowest.", "r²SCAN+rVV10 can choose the wrong magnetic order, or give one to a crystal that really has none."], "caution": "The crystal's structure or ground state is in some doubt; see the notes after the results.", "values": {"sites": {"Fr": {"Vzz_1e21_V_per_m2": 11.1, "asymmetry": 0.73}, "Ce": {"Vzz_1e21_V_per_m2": null}, "Zn": {"Vzz_1e21_V_per_m2": -4.41, "asymmetry": 0.1, "Vzz_axis": "along c", "isotope": "67Zn", "quadrupole_coupling_size_MHz": 13.0, "highest_NQR_line_MHz": 3.89}, "Se1": {"Vzz_1e21_V_per_m2": 14.5, "asymmetry": 0.76}, "Se2": {"Vzz_1e21_V_per_m2": 17.5, "asymmetry": 0.1}}}, "structure": {"cell": {"a": 4.275, "b": 16.035, "c": 11.327}, "sites": [["Fr", "4c", 0, 0.2607, 0.25], ["Ce", "4a", 0, 0, 0], ["Zn", "4c", 0, 0.5409, 0.25], ["Se", "4c", 0, 0.9485, 0.25], ["Se", "8f", 0, 0.3803, 0.5666]], "relaxed_in": "r²SCAN+rVV10", "starting_structure": "a guess, made by putting other elements into another crystal's structure, with its cell estimated from like compounds, by learned potentials and a fit to DFT's volumes"}, "ground_state": {"method": "r²SCAN+rVV10", "program": "dft", "energy_above_hull_meV_per_atom": 0, "magnetic_order": "antiferromagnetic"}, "notes_on_the_results": {"notes": ["In 10²¹ V/m², Vzz comes out as +4.67 (asymmetry 0.34) at Ce. That isn't given as a value, since the f shell may be partly filled, and this calculation can't be relied on for which of its orbitals are filled.", "The remaining notes are on the crystal's structure and ground state.", "Beside the open 4f shell of trivalent Ce, the gap in r²SCAN+rVV10 usually opens at the 4f levels, and one of this size was typically a third of HSE06's in our tests."]}, "run_times": {"this_property": ["r²SCAN+rVV10 single point with electric field gradients (24 atoms, 72 k-points, spin-polarised): 2.1 min on 16 vCPUs (Intel Xeon)."]}}